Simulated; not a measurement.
{"material": "amorphous SiO₂/largely crystalline HfO₂ with an oxide layer of 75% In and 25% Ta", "family": "dipole layers between amorphous silica and largely crystalline hafnia", "design": {"dopant": "Ta", "codopant": "In", "share": 75}, "added_cations_1e14_per_cm2": {"In": 5.44, "Ta": 1.81}, "method": "Learned potentials made this structure. NEP89 quenched the two films, and PET-MAD relaxed them, and then, with every mass set to 25 u, melted the middle of the stack at 5000 K, held it at 3200 K for 4.5 ps, cooled it to 1400 K in 9 ps and then to 100 K, and relaxed it. r²SCAN at 500 eV (PAW, Γ point, dipole correction) then relaxed it for up to 12 steps, towards 0.12 eV/Å. Atoms tagged 0 stayed where the potentials put them, and those tagged 2 moved as one body. The undoped stacks' and crystalline oxides' values were calculated beforehand in the DFT code, with the same PAW files. A threshold shift is the vacuum step of a blank, which is the same stack with a layer of HfO₂, less this stack's.", "check_against_measurements": "This method missed its check: for six elements, differences between mean shifts were 0.32 V off, where 0.25 was allowed and predicting no change gives 0.44. That supports a large change's direction, and not its size. The other quantities are unchecked. No measured shift was compared for In.", "limits": "There is no silicon channel, gate metal or fixed charge, and the layer was put at the interface by hand. The potentials have no explicit long-range electrostatics. PET-MAD's energies favour large dipoles more than r²SCAN's do, so it probably exaggerates differences between layers. The slab's free faces can set its gap. The melt's height is fixed by an assumed volume for each oxide, which the added thickness mostly repeats.", "note": "This is one small glass. Its step scatters from glass to glass by 0.6 to 1.2 V, depending on the layer, so only the mean of many is a prediction. A state's shares are as the DFT code divides it among the atoms, and another division would give other shares.", "zero_of_the_shifts": "The blank only adds HfO₂ to HfO₂, which should shift nothing, yet its vacuum step lies 0.26 ± 0.05 V from that of the stack with no layer, for an unknown cause. So the zero of these shifts is unsure by about that much, and those from the blank were mostly more negative than the measured ones. This layer's mean shift is negative from the blank and positive from the stack with no layer, so the calculation doesn't show which way it moves a threshold.", "threshold_shift_of_all_cells_V": {"mean": -0.159, "standard_error": 0.066, "cells": 127, "mean_from_the_stack_with_no_layer": 0.106}, "r2SCAN": {"vacuum_step_hafnia_less_silica_eV": -1.832, "slab_gap_eV": 2.505, "highest_filled_state_shares": {"Si": 0.06, "O": 0.93, "Hf": 0.0, "In": 0.0, "Ta": 0.0}, "lowest_empty_state_shares": {"Si": 0.02, "O": 0.49, "Hf": 0.04, "In": 0.42, "Ta": 0.04}, "threshold_shift_V": 0.049, "largest_force_left_eV_per_angstrom": 0.098, "dopants": {"In": {"effective_coordination_number": 4.57, "oxygen_bond_angstrom": 2.109, "share_of_its_oxygens_on_Si": 0.32, "share_of_its_oxygens_on_Hf": 0.72}, "Ta": {"effective_coordination_number": 4.31, "oxygen_bond_angstrom": 1.902, "share_of_its_oxygens_on_Si": 0.33, "share_of_its_oxygens_on_Hf": 0.56}}, "Si_O_Si_bridges": 41, "oxygens_on_one_Si": 13, "O_O_bonds": 0}, "structure_from_the_learned_potentials": {"cell_angstrom": [10.5, 10.5, 29.0], "elements": "Si Si Si O O Si O Si O O O O O Si O Si O Si O O O Si O O Si O O O O O Si Si Si O Si Si O Si O O O O Si O Si O O O O O Si Si O O O Si Si O O O Si O O Si O O O O O O O O O O Hf O Hf Hf Hf O O Hf O O O O O O Hf Hf O Hf Hf O O Hf Hf O O Hf Hf Hf O O O Hf O Hf O Hf Hf O O O O O Hf O O Hf O O O O O O O O O O Hf O O O O O Hf O O Hf O O O Hf O O O In O O In O Ta In In O O Ta In O O O O O In O", "tags": "0111111110000101010111011111001000110011111001111100000000010000100101112111222211211221122121221212212121112212111211221111212112112221212222211111111111111111111111", "positions_angstrom": [[6.223, 4.49, 6.386], [6.128, 4.301, 9.509], [8.51, 2.532, 10.42], [4.119, 3.101, 12.754], [6.553, 5.457, 14.393], [1.417, 5.59, 10.651], [0.932, 5.029, 9.202], [9.632, 5.68, 12.869], [0.355, 5.574, 11.847], [4.187, 0.811, 5.736], [7.568, 8.087, 5.837], [6.368, 3.982, 7.914], [7.666, 4.291, 5.638], [5.535, 6.43, 13.561], [9.73, 7.758, 7.319], [5.232, 9.945, 11.041], [4.166, 2.169, 7.93], [8.415, 0.611, 12.979], [9.373, 4.705, 7.573], [8.706, 1.669, 11.789], [4.9, 10.157, 12.588], [2.775, 0.63, 16.562], [4.89, 8.663, 6.191], [2.688, 0.982, 18.172], [7.805, 8.053, 12.223], [6.019, 5.885, 9.79], [7.566, 7.755, 10.653], [6.77, 10.344, 10.603], [3.679, 10.112, 8.029], [10.27, 10.38, 7.046], [7.45, 0.117, 9.139], [9.988, 9.17, 8.06], [6.169, 7.696, 6.646], [6.127, 0.39, 8.211], [6.218, 7.468, 9.797], [4.103, 4.295, 11.681], [9.416, 6.224, 5.289], [9.2, 7.764, 5.784], [9.832, 3.316, 9.967], [2.637, 4.743, 11.225], [1.132, 6.253, 16.681], [1.761, 7.168, 10.344], [2.005, 7.84, 8.9], [8.571, 9.499, 8.737], [10.389, 3.931, 8.585], [5.034, 8.421, 10.463], [8.283, 1.48, 9.214], [7.284, 3.571, 10.377], [3.008, 7.324, 7.889], [8.233, 9.57, 12.558], [9.216, 4.729, 5.943], [3.746, 9.859, 6.409], [6.428, 7.874, 8.27], [5.076, 3.48, 5.781], [2.205, 9.547, 5.869], [0.645, 10.102, 5.713], [0.906, 2.618, 6.044], [0.977, 9.071, 8.68], [0.717, 1.18, 5.241], [4.796, 3.789, 10.288], [3.995, 2.358, 6.31], [5.842, 6.102, 6.348], [2.51, 2.918, 5.918], [4.596, 0.791, 8.692], [4.366, 0.623, 10.272], [0.59, 2.769, 7.663], [10.373, 3.712, 5.367], [2.702, 1.874, 15.553], [10.183, 8.895, 5.018], [6.412, 7.655, 12.969], [2.844, 4.722, 14.82], [6.359, 6.196, 18.298], [9.854, 4.626, 22.16], [6.442, 3.605, 18.282], [9.65, 6.742, 16.177], [4.658, 6.019, 20.317], [1.105, 0.491, 22.453], [6.354, 8.4, 23.55], [2.85, 3.153, 23.552], [6.354, 9.873, 22.161], [4.895, 4.974, 16.522], [1.044, 10.037, 18.759], [6.354, 1.901, 21.967], [1.255, 3.351, 19.844], [6.352, 8.887, 18.285], [4.602, 1.856, 23.925], [1.104, 1.861, 23.925], [4.687, 0.724, 20.169], [8.146, 10.019, 18.608], [9.854, 3.155, 23.552], [2.855, 9.876, 22.167], [9.995, 2.295, 19.816], [6.351, 3.152, 23.552], [1.058, 8.584, 20.164], [1.104, 7.109, 23.926], [9.857, 8.404, 23.554], [8.17, 4.717, 18.623], [2.854, 1.904, 21.967], [9.738, 0.538, 13.988], [4.604, 0.49, 22.452], [4.602, 5.738, 22.446], [9.877, 7.424, 19.849], [6.357, 7.15, 21.963], [9.866, 3.715, 18.277], [8.1, 1.857, 23.924], [6.485, 6.449, 16.234], [8.318, 10.319, 16.452], [4.649, 9.965, 18.548], [8.105, 7.107, 23.919], [1.103, 5.743, 22.45], [6.371, 7.48, 19.897], [1.1, 4.304, 23.979], [7.96, 0.69, 20.265], [4.637, 3.314, 19.996], [3.079, 3.693, 17.642], [4.602, 4.298, 23.973], [4.729, 4.798, 18.643], [1.087, 0.779, 20.342], [9.86, 1.906, 21.969], [2.855, 8.402, 23.552], [9.92, 8.864, 18.168], [6.414, 0.917, 18.116], [7.888, 7.72, 16.003], [8.151, 8.537, 20.042], [8.102, 4.299, 23.975], [8.097, 5.984, 20.298], [9.856, 9.876, 22.165], [1.258, 10.431, 16.447], [9.866, 0.854, 18.416], [6.353, 4.623, 22.16], [2.857, 7.461, 19.851], [3.265, 6.283, 18.206], [4.605, 7.105, 23.919], [2.853, 7.153, 21.965], [9.864, 7.155, 21.966], [4.136, 10.294, 16.48], [8.103, 5.738, 22.448], [2.808, 8.953, 18.403], [2.851, 4.626, 22.164], [8.104, 0.488, 22.452], [4.606, 9.546, 23.977], [8.102, 9.548, 23.978], [1.106, 9.552, 23.982], [6.398, 2.168, 19.823], [4.73, 7.093, 14.894], [9.58, 6.285, 18.216], [10.295, 8.487, 15.218], [1.158, 4.872, 18.368], [4.748, 5.639, 12.41], [4.623, 8.536, 20.08], [5.15, 1.507, 13.348], [1.13, 6.097, 20.158], [3.73, 3.513, 15.828], [2.914, 2.177, 19.905], [3.051, 6.461, 16.04], [8.16, 3.234, 20.092], [5.308, 2.468, 15.267], [9.988, 10.203, 15.639], [6.962, 1.53, 16.169], [8.622, 4.446, 12.658], [9.038, 7.17, 12.696], [9.931, 5.602, 14.5], [8.652, 2.53, 15.828], [8.08, 5.201, 16.49], [8.254, 4.044, 14.621], [7.155, 1.154, 13.852]]}, "structure_after_r2SCAN": {"cell_angstrom": [10.5, 10.5, 29.0], "elements": "Si Si Si O O Si O Si O O O O O Si O Si O Si O O O Si O O Si O O O O O Si Si Si O Si Si O Si O O O O Si O Si O O O O O Si Si O O O Si Si O O O Si O O Si O O O O O O O O O O Hf O Hf Hf Hf O O Hf O O O O O O Hf Hf O Hf Hf O O Hf Hf O O Hf Hf Hf O O O Hf O Hf O Hf Hf O O O O O Hf O O Hf O O O O O O O O O O Hf O O O O O Hf O O Hf O O O Hf O O O In O O In O Ta In In O O Ta In O O O O O In O", "tags": "0111111110000101010111011111001000110011111001111100000000010000100101112111222211211221122121221212212121112212111211221111212112112221212222211111111111111111111111", "positions_angstrom": [[6.223, 4.49, 6.386], [6.18, 4.271, 9.513], [8.56, 2.523, 10.422], [4.145, 3.037, 12.791], [6.788, 5.334, 14.199], [1.548, 5.592, 10.573], [0.936, 5.042, 9.175], [9.841, 5.62, 12.849], [0.548, 5.686, 11.814], [4.187, 0.811, 5.736], [7.568, 8.087, 5.837], [6.368, 3.982, 7.914], [7.666, 4.291, 5.638], [5.701, 6.309, 13.467], [9.73, 7.758, 7.319], [5.234, 9.878, 11.008], [4.166, 2.169, 7.93], [8.521, 0.493, 12.914], [9.373, 4.705, 7.573], [8.741, 1.599, 11.75], [4.881, 10.046, 12.555], [3.024, 0.455, 16.393], [4.89, 8.663, 6.191], [2.99, 0.758, 18.027], [7.887, 7.96, 12.152], [5.962, 5.846, 9.771], [7.61, 7.671, 10.588], [6.776, 10.288, 10.6], [3.679, 10.112, 8.029], [10.27, 10.38, 7.046], [7.447, 0.113, 9.139], [9.988, 9.17, 8.06], [6.169, 7.696, 6.646], [6.127, 0.39, 8.211], [6.229, 7.419, 9.777], [4.163, 4.199, 11.667], [9.416, 6.224, 5.289], [9.2, 7.764, 5.784], [9.903, 3.263, 9.965], [2.737, 4.67, 11.109], [1.333, 6.255, 16.672], [1.956, 7.145, 10.23], [2.03, 7.84, 8.782], [8.571, 9.499, 8.737], [10.389, 3.931, 8.585], [5.043, 8.357, 10.442], [8.241, 1.5, 9.213], [7.407, 3.656, 10.38], [2.925, 7.334, 7.673], [8.399, 9.457, 12.451], [9.216, 4.729, 5.943], [3.746, 9.859, 6.409], [6.428, 7.874, 8.27], [5.076, 3.48, 5.781], [2.205, 9.547, 5.869], [0.645, 10.102, 5.713], [0.906, 2.618, 6.044], [0.977, 9.071, 8.68], [0.717, 1.18, 5.241], [4.922, 3.644, 10.331], [3.995, 2.358, 6.31], [5.842, 6.102, 6.348], [2.51, 2.918, 5.918], [4.596, 0.791, 8.692], [4.379, 0.586, 10.27], [0.59, 2.769, 7.663], [10.373, 3.712, 5.367], [2.872, 1.724, 15.413], [10.183, 8.895, 5.018], [6.48, 7.602, 12.891], [2.929, 4.695, 14.758], [6.597, 5.938, 18.142], [10.111, 4.358, 21.966], [6.671, 3.363, 18.122], [9.866, 6.777, 16.104], [4.905, 5.761, 20.14], [1.362, 0.223, 22.259], [6.611, 8.132, 23.356], [3.107, 2.885, 23.358], [6.611, 9.606, 21.967], [5.142, 4.698, 16.347], [1.305, 9.757, 18.516], [6.61, 1.633, 21.774], [1.412, 3.081, 19.679], [6.558, 8.649, 18.146], [4.859, 1.588, 23.731], [1.36, 1.594, 23.732], [4.933, 0.48, 20.034], [8.332, 9.728, 18.406], [10.11, 2.887, 23.359], [3.112, 9.608, 21.973], [10.19, 1.983, 19.55], [6.607, 2.884, 23.358], [1.318, 8.32, 19.944], [1.36, 6.842, 23.732], [10.114, 8.136, 23.36], [8.399, 4.476, 18.444], [3.111, 1.636, 21.773], [9.844, 0.498, 13.914], [4.86, 0.222, 22.258], [4.858, 5.47, 22.252], [10.105, 7.188, 19.691], [6.614, 6.882, 21.769], [10.089, 3.452, 18.056], [8.356, 1.589, 23.73], [6.689, 6.219, 16.086], [8.376, 10.12, 16.311], [4.874, 9.76, 18.4], [8.361, 6.839, 23.725], [1.36, 5.475, 22.256], [6.591, 7.229, 19.726], [1.356, 4.036, 23.785], [8.318, 0.464, 20.016], [4.853, 3.062, 19.8], [3.223, 3.538, 17.484], [4.859, 4.03, 23.78], [4.96, 4.558, 18.454], [1.257, 0.496, 20.098], [10.116, 1.638, 21.775], [3.111, 8.134, 23.358], [10.118, 8.604, 18.022], [6.589, 0.684, 17.993], [8.032, 7.567, 16.009], [8.369, 8.282, 19.88], [8.359, 4.031, 23.781], [8.334, 5.728, 20.128], [10.113, 9.608, 21.972], [1.558, 10.202, 16.303], [10.151, 0.604, 17.96], [6.61, 4.355, 21.966], [3.108, 7.221, 19.663], [3.603, 6.119, 18.01], [4.862, 6.837, 23.725], [3.109, 6.885, 21.772], [10.121, 6.888, 21.772], [4.426, 10.168, 16.299], [8.359, 5.47, 22.254], [3.068, 8.71, 18.186], [3.107, 4.358, 21.97], [8.36, 0.22, 22.259], [4.862, 9.278, 23.783], [8.359, 9.28, 23.784], [1.363, 9.284, 23.788], [6.626, 1.941, 19.65], [4.94, 6.923, 14.846], [9.781, 6.048, 18.074], [10.349, 8.601, 15.229], [1.337, 4.639, 18.192], [4.82, 5.542, 12.373], [4.844, 8.303, 19.924], [5.191, 1.383, 13.28], [1.394, 5.832, 19.971], [3.85, 3.409, 15.644], [3.108, 1.976, 19.73], [3.206, 6.433, 15.932], [8.411, 2.982, 19.898], [5.44, 2.327, 15.148], [10.113, 10.346, 15.658], [7.027, 1.297, 16.009], [9.02, 4.243, 12.67], [9.037, 6.993, 12.649], [10.193, 5.63, 14.458], [8.812, 2.229, 15.758], [8.307, 5.002, 16.328], [8.582, 3.832, 14.591], [7.21, 0.954, 13.759]]}, "run_times": ["melt and quench of 2 cells with the learned potential PET-MAD, 64 runs (166 atoms): 2,047 to 6,101 s each on 4 vCPUs (AMD EPYC, Intel Xeon).", "r²SCAN relaxation, 128 runs (166 atoms): 127 to 1,337 s each on 16 vCPUs (AMD EPYC, Intel Xeon).", "HSE06 single point, 4 runs (166 atoms): 655 to 1,292 s each on 16 vCPUs (AMD EPYC, Intel Xeon)."]}